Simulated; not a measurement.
{"formula": "Ca2Ag2USe6", "space_group": "C2/m", "property": "Bader charges", "method": {"name": "r²SCAN+rVV10, with Bader's analysis of the density", "program": "our DFT code", "known_error": "In our tests on over 100 crystals, our DFT code's and VASP's mean charges of an element differed by 0.01 e in the median, and by about 0.3 e at most, in perchlorates, where our DFT code's match a calculation with all the electrons."}, "notes": ["A Bader charge is not an oxidation state: in a salt it's usually smaller, and in an alloy it also counts how the atoms share the space.", "Our own script averages the atoms' charges, and gives any maximum of the density on a bond between two like atoms of a non-metal or metalloid to those atoms.", "The values leave out spin–orbit coupling.", "The remaining notes are on the crystal's structure and ground state.", "The ground state's two gaps alone don't show whether spin–orbit coupling has inverted the bands.", "r²SCAN+rVV10 puts Cu's and Ag's filled d levels too high, so such a compound's gap is typically 0.6 to 1.1 eV too narrow, and can close.", "With spin–orbit coupling a gap in r²SCAN+rVV10 is usually too narrow, unless the bands are inverted, so it needn't be nearer the real one than the gap without."], "structure": {"cell": {"a": 7.299, "b": 12.544, "c": 6.58, "beta": 103.4}, "sites": [["Ag", "4g", 0, 0.121, 0], ["Ca", "4h", 0, 0.3301, 0.5], ["U", "2c", 0, 0, 0.5], ["Se", "4i", 0.2665, 0, 0.2733], ["Se", "8j", 0.2095, 0.1553, 0.7379]], "relaxed_in": "r²SCAN+rVV10", "starting_structure": "a calculated one from the Alexandria database"}, "values": {"mean_charges_e": {"Ag": 0.36, "Ca": 1.49, "U": 1.99, "Se": -0.95}, "mean_basin_volumes_Å3": {"Ag": 20.7, "Ca": 13.8, "U": 18.7, "Se": 34.1}}, "ground_state": {"method": "r²SCAN+rVV10", "program": "our DFT code", "energy_above_hull_meV_per_atom": 101, "magnetic_order": "none"}, "run_times": {"this_property": ["Our DFT code, r²SCAN+rVV10 single point with Bader charges (11 atoms, 150 k-points): 21 s on 16 vCPUs (Intel Xeon)."]}}